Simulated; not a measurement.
{"formula": "La4Ni3O10", "space_group": "I4/mmm", "property": "core-level shift in X-ray photoemission", "of": {"line": "O 1s", "reference": "IrO₂, in space group 136"}, "method": {"name": "r²SCAN without a U or spin–orbit coupling, with a core electron lifted to the Fermi level on one atom in a supercell of 136 atoms, and the valence electrons relaxed (ΔSCF). Our own script subtracts the reference crystal's result", "program": "VASP 6.6.1", "known_error": "Our only tests on magnets were ten lines of Fe, Co, Ni, NiO, Co₃Sn₂S₂, CuBi₂O₄ and VN (to which r²SCAN gives moments), of which divalent Cu's lay 1.5 eV below the measured one, and the others from 0.7 below to 0.4 above, while in ionic oxides without moments most lines were about 1 eV too high."}, "notes": ["A positive shift is a higher binding energy than the reference's. The initial-state part is from the level's depth in the ground state, and the screening part is positive where the hole is screened less well than in the reference. Satellites, vibrations and surfaces are left out.", "The level's depth is from the crystal's own cell, and the screening part from two runs of the supercell with the same settings, with the hole and without. There the hole's atom is a species of its own, and the others may have softer PAW files.", "The reference was calculated at its measured structure.", "The remaining notes are on the crystal's structure and ground state.", "A measured crystal that otherwise matches it is reported with a distortion to a lower symmetry, which the calculated one lacks.", "A real form can lie above another if it is made at high pressure or temperature. DFT can also misrank two forms, as r²SCAN puts rutile above anatase, and hcp Co above bcc.", "r²SCAN+U can choose the wrong magnetic order, or give one to a crystal that really has none."], "caution": "Some of these results are doubtful; see the notes after them.", "structure": {"cell": {"a": 3.846, "c": 27.94}, "sites": [["La", "4e", 0, 0, 0.3017], ["La", "4e", 0, 0, 0.433], ["Ni", "2a", 0, 0, 0], ["Ni", "4e", 0, 0, 0.1397], ["O", "4c", 0, 0.5, 0], ["O", "4e", 0, 0, 0.0682], ["O", "4e", 0, 0, 0.2165], ["O", "8g", 0, 0.5, 0.1392]], "relaxed_in": "r²SCAN+U (U = 2.4 eV on Ni)", "starting_structure": "a calculated one from the Materials Project"}, "values": {"binding_energy_shift_eV": null, "counted_from": "the Fermi level", "reference_counted_from": "the Fermi level"}, "ground_state": {"method": "r²SCAN+U", "program": "our DFT code", "energy_above_hull_meV_per_atom": 12, "magnetic_order": "ferromagnetic", "kind_of_order_is_decided_in_this_method": false}, "notes_on_the_results": {"notes": ["A magnetic oxide or halide that has no gap here may be a false metal, whose orbitals can rearrange throughout the supercell once the hole lowers the symmetry, and so make the hole too cheap. In a cell of 68 atoms a hole's cost differs by 0.44 eV, for that reason or another, so these numbers aren't counted as this crystal's values.", "These are the figures that aren't counted. O1: 529.13 eV, which is 0.87 lower than in IrO₂: −1.71 from the level's depth in the ground state, and +0.84 from the screening of the hole. O2: 528.42 eV, which is 1.58 lower than in IrO₂: −1.89 from the level's depth in the ground state, and +0.31 from the screening of the hole. O3: 528.97 eV, which is 1.03 lower than in IrO₂: −1.73 from the level's depth in the ground state, and +0.70 from the screening of the hole. O4: 528.85 eV, which is 1.15 lower than in IrO₂: −1.67 from the level's depth in the ground state, and +0.52 from the screening of the hole. Their mean over the atoms is 528.85 eV, which is 1.15 lower than in IrO₂: −1.73 from the level's depth in the ground state, and +0.58 from the screening of the hole.", "The spins were started in the crystal's ferromagnetic order, but without its U. The reference, IrO₂, is calculated with no moments allowed, so any shift includes what the moments themselves do. With the hole, the moments of other atoms changed markedly, which they may have no time to do in photoemission, so the energy may be too low.", "The remaining notes are on the crystal's structure and ground state.", "The crystal lies 12 meV per atom above another structure of this formula, a measured one (COD 1521522) in space group Cmce.", "The magnetic order is undecided, since the lowest states are too close to rank with confidence.", "The Ni ions lie on a symmetry axis and, by a rough count from the net moment, may have their d level partly filled, and no run started from a Jahn–Teller distortion that alternates from ion to ion. So r²SCAN+U could have missed a gap that needs such a distortion, or an order of the orbitals or charges.", "The crystal comes out as a metal with its U, which suits insulators: a U favours moments, and an order of charges or orbitals that would open a gap can be missed."]}, "run_times": {"this_property": ["VASP, r²SCAN ground state with its core levels, 2 runs: 61 s (6 atoms, 1,408 k-points) and 79 min (17 atoms, 484 k-points, spin-polarised) on 16 vCPUs.", "VASP, r²SCAN ΔSCF core-level binding energy from a ground state and a core-hole run, 9 runs: from 15 min (48 atoms, 75 k-points) to 4.2 h (136 atoms, 25 k-points, spin-polarised) on 16 vCPUs, summing to 20 h.", "Together these used 335 vCPU-hours.", "Its runs, timed or not, include those on its reference."]}}